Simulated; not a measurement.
{"formula": "InPaV2O8", "space_group": "I-4", "property": "band gap", "method": {"name": "HSE06, without phonons or spin–orbit coupling, but for the values that name the coupling", "program": "dft", "known_error": "In our tests on seven magnetic oxides of Ti or V, HSE06's gap was 0.9 to 2.2 eV wider than the measured one."}, "notes": ["The least direct gap is taken within one spin.", "HSE06's band edges were sought on its k-mesh, at points where the ground state's bands lie at or near their edges, and where its own levels pointed to a narrower gap. So a place that symmetry doesn't fix is usually taken from those bands, and is only rough.", "HSE06 can hold up moments and open a false gap in a compound that is really a metal, as many with one d electron or a mixed valence are.", "That is with the moments along c, and is only an estimate, since a magnet's band edges may be other states in the two methods.", "Coordinates of k are in the reciprocal axes of the conventional cell.", "The remaining notes are on the crystal's structure and ground state.", "Few compounds of Pa have been made, so a missing competing phase is likelier than usual.", "r²SCAN can choose the wrong magnetic order, or give one to a crystal that really has none."], "structure": {"cell": {"a": 5.03, "c": 10.928}, "sites": [["In", "2a", 0, 0, 0], ["Pa", "2c", 0, 0.5, 0.25], ["V", "2b", 0, 0, 0.5], ["V", "2d", 0, 0.5, 0.75], ["O", "8g", 0.1713, 0.2387, 0.83], ["O", "8g", 0.1746, 0.7408, 0.4185]], "relaxed_in": "r²SCAN", "starting_structure": "a calculated one from the Alexandria database"}, "values": {"band_gap_eV": 2.18, "gap_type": "indirect", "valence_top_at": "Γ", "conduction_bottom_at": "near k = (0.26, 0.37, 1)", "least_direct_gap_eV": 2.26, "least_direct_gap_at": "Γ", "band_gap_with_spin_orbit_eV": 2.18, "sizes_of_the_largest_moments_within_atomic_spheres_μB": {"V": 0.74}}, "ground_state": {"method": "r²SCAN", "program": "dft", "energy_above_hull_meV_per_atom": 66, "band_gap_eV": 0.27, "band_gap_with_spin_orbit_eV": 0.27, "magnetic_order": "ferromagnetic"}, "notes_on_the_results": {"notes": ["Both edges belong to the majority spin.", "Spin–orbit coupling doesn't change the gap in r²SCAN on this structure, and so is taken not to change HSE06's.", "The coupling changes the ground state's gap by at most a third, and on average narrows its direct gaps by under a third of the least one, so the bands are taken not to be inverted by it."]}, "run_times": {"this_property": ["HSE06 single point with band energies, 2 runs (12 atoms, 4×4×4 k-mesh, bands at 3 k-points, spin-polarised): 57 to 70 s each on 16 vCPUs."]}}